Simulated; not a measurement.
{"subject": "Diffusion of one Ru adatom on Cu(110)", "series": ["Adatoms on Cu(110), in which the adatom changes", "Ru adatoms on metals' fcc (110) faces, in which the substrate's metal changes"], "substrate": "The cell has Cu₈₄ and one adatom, in 10.07 × 10.68 Å at 90°, and is 23.1 Å high. It was cut from the fcc crystal (a = 3.561 Å in r²SCAN+rVV10), with close-packed rows along x, and its lowest 36 atoms are held. The clean slab was relaxed in each semilocal method, also from one random shake, which found nothing lower by over 0.02 eV. No other reconstruction was tried, whatever the real face does.", "method": {"r²SCAN+rVV10": "Plane-wave PAW in the DFT code, with a cutoff of 450 eV (the middle of a smooth one), 3 × 3 k-points centred on Γ, Gaussian smearing of 0.15 eV extrapolated to zero, and a dipole correction. Spin is collinear, with a free moment. Each site and saddle is converged to 0.03 eV/Å on DFT's own forces, and each saddle's DFT curvature along its path is negative or nearly zero, unless a doubt says otherwise. Forces had an SCF tolerance of 1e-6 eV an atom, which is looser than the default. Each energy had the default, and the program's search for lower electronic states.", "PBEsol": "Converged in the same way at its own lattice constant (+0.1%), with a cutoff of 420 eV. Its points began at r²SCAN+rVV10's, and it had no search of its own for other sites or paths.", "RPBE": "Converged in the same way at its own lattice constant (+3.2%), with a cutoff of 420 eV. Its points began at r²SCAN+rVV10's, and it had no search of its own for other sites or paths.", "search": "The learned potential PET-MAD-S v1.6.0 and then PET-OMat-S v1.0.0, corrected to this case's 21 r²SCAN+rVV10 points, proposed the structures. From 7 unlike places it found 1 site and traced 2 paths between sites, and 2 exchanges with one surface atom, of which DFT followed the lowest if it came within about 0.6 eV of the hops. Every energy here is DFT's, but which sites a saddle joins, and the stability of each point in other directions, rest on that corrected potential.", "left_out": "The energies have no zero-point or thermal part, and no spin–orbit coupling. The cell is neutral, and the surface has no defects but those named."}, "known_errors": ["Against 87 measured barriers on flat faces, mostly of metals, r²SCAN+rVV10's median error is 26% (0.08 eV), more often too high than too low, which misses our mark of 20%. Between cases that share an adatom or a substrate and differ by over 0.1 eV, it has the right order in 169 of 186 pairs, with a mean error of 47% of the mean difference. The measurements have errors too, and those of different laboratories sometimes differ severalfold. On the 67 that all three have, the median errors are 25% in r²SCAN+rVV10, 26% in PBEsol and 19% in RPBE.", "Against 26 measured adsorption energies of metal atoms, nearly all on metals, r²SCAN+rVV10's median error is 26% (0.53 eV; always guessing the measured median gives 15%), and it binds too strongly in 21. That misses our mark of 10%.", "A harder search from other starts, begun on another potential, was made for 24 random cases of this sort. It changed none of 31 barriers by over 0.03 eV, and 2 more had a value in only one of the searches. Rearranged structures are only met by chance, and it met one over 0.1 eV below the usual search's lowest in 1 of those cases. In one its lowest site was 1.6 eV (20%) higher.", "In 15 random cases on flat metals, two more layers with a finer k-mesh and more vacuum changed barriers by a mean of 0.01 eV (2% of their mean size) and at most 0.03 eV, and adsorption energies by a mean of 0.04 eV (1% or less of their mean size) and at most 0.14 eV. In 1 case the larger cell gave no barrier. In one more the two cells' lowest sites were unlike structures, 2.8 eV apart.", "In 11 random cases on flat metals, a wider cell changed barriers by a mean of 0.01 eV (3% of their mean size) and at most 0.07 eV, and adsorption energies by a mean of 0.04 eV (1% of their mean size) and at most 0.11 eV. In one more the two cells' lowest sites were unlike structures, 1.1 eV apart."], "meanings": "An adsorption energy is from the clean slab and the free atom, and is negative where the atom binds. A barrier for hopping is the highest saddle on the lowest route that was found from the adatom's lowest site to a copy of it, less that site's energy. A structure counts as rearranged, and not as a site, if an atom of the slab has left its place, or if the adatom lies over 2 Å below where it would touch the slab from above (by covalent radii). In an exchange the adatom takes a surface atom's place, and that atom becomes the adatom. Its barrier also counts from the lowest site.", "doubts": ["Some of these results are doubtful; see the notes after them."], "energies_eV": {"barrier for hopping, in the easiest direction": {"r²SCAN+rVV10": 0.495, "PBEsol": 0.437, "RPBE": 0.397}, "barrier for hopping, in any other direction": {"r²SCAN+rVV10": 1.907, "PBEsol": 2.206, "RPBE": 1.752}, "barrier for exchange with a surface atom": {"r²SCAN+rVV10": 0.409, "PBEsol": 0.333, "RPBE": 0.301}, "adsorption energy": {"r²SCAN+rVV10": -4.434, "PBEsol": -5.108, "RPBE": -3.686}, "adsorption energy in the rearranged structure": {"r²SCAN+rVV10": -4.633}}, "agreement_between_methods": ["The barrier for hopping spans 0.098 eV among these 3 methods, or 22% of their mean size.", "The adsorption energy spans 1.422 eV among these 3 methods, or 32% of their mean size.", "Of the easiest hop and exchange, exchange is lower in r²SCAN+rVV10, PBEsol and RPBE.", "They agree on the sign of each energy that more than one of them gives."], "rates_per_second": {"about": "At 25, 100, 250 and 400 °C, for crossing one copy of that saddle from the site that its barrier counts from, by transition-state theory with no tunnelling or recrossing. Every method takes r²SCAN+rVV10's prefactors, which treat the adatom alone, on a held slab, as a quantum harmonic oscillator. The prefactors haven't been checked against measurements, and an error of 0.1 eV in a barrier changes a rate 49-fold at 25 °C and 5.6-fold at 400 °C.", "hopping, in the easiest direction": {"prefactor": "2.6e12, 2.6e12, 2.6e12, 2.6e12 (from vibrations of 2.8, 4.3 and 5.0 THz at the site, and 4.5 and 5.0 THz across the saddle)", "r²SCAN+rVV10": "1.1e4, 5.4e5, 4.4e7, 5.1e8", "PBEsol": "1.1e5, 3.3e6, 1.6e8, 1.4e9", "RPBE": "5.1e5, 1.1e7, 3.9e8, 2.8e9", "fastest_over_slowest": "45, 21, 8.8, 5.4"}, "hopping, in any other direction": {"prefactor": "4.6e12, 4.5e12, 4.5e12, 4.5e12 (from vibrations of 2.8, 4.3 and 5.0 THz at the site, and 3.0 and 4.5 THz across the saddle)", "r²SCAN+rVV10": "2.7e-20, 7.9e-14, 1.9e-6, 2.4e-2", "PBEsol": "2.3e-25, 7.3e-18, 2.5e-9, 1.4e-4", "RPBE": "1.1e-17, 9.8e-12, 6.0e-5, 3.4e-1", "fastest_over_slowest": "4.7e7, 1.4e6, 2.4e4, 2.5e3"}, "exchange with a surface atom": {"prefactor": "2.6e12, 2.6e12, 2.6e12, 2.6e12 (assumed to be that for hopping in the easiest direction, so these rates may be tenfold off or more)", "r²SCAN+rVV10": "3.2e5, 7.8e6, 3.0e8, 2.3e9", "PBEsol": "6.2e6, 8.3e7, 1.6e9, 8.4e9", "RPBE": "2.1e7, 2.2e8, 3.3e9, 1.5e10", "fastest_over_slowest": "67, 29, 11, 6.4"}}, "routes_in_r²SCAN+rVV10": {"barrier for hopping, in the easiest direction": "The route runs along the close-packed rows. On the corrected potential the route has 1 move, of 2.5 Å, and advances by (-2.5, 0.0) Å.", "barrier for hopping, in any other direction": "The route runs across the close-packed rows. On the corrected potential the route has 1 move, of 3.6 Å, and advances by (0.0, 3.6) Å.", "barrier for exchange with a surface atom": "On the corrected potential the Cu atom that is pushed out ends 4.5 Å from where the adatom was, across the close-packed rows."}, "sites_and_saddles_in_r²SCAN+rVV10": {"lowest site": {"place": "a hollow of the trough", "nearest_neighbours_A": "1 Cu at 2.44, 4 Cu at 2.51", "height_over_the_clean_slab's_outermost_atom_A": 1.19, "most_displaced_atom_of_the_slab": "Cu, by 0.10 Å", "adatom's_Bader_charge_e": -0.04, "adatom's_Hirshfeld_moment_muB": 2.22, "cell's_moment_muB": 2.25, "change_in_the_work_function_eV": -0.17, "atoms_around_the_adatom_A": "Ru 0.00 0.00 0.00; Cu 0.00 0.00 -2.44; Cu -1.27 1.83 -1.16; Cu -1.27 -1.83 -1.16; Cu 1.27 -1.83 -1.15; Cu 1.27 1.83 -1.15; Cu -2.51 0.00 -2.28; Cu 2.51 0.00 -2.28"}, "saddle of the hop in the easiest direction": {"energy_over_the_lowest_site_eV": 0.495, "place": "a long bridge, in the trough", "nearest_neighbours_A": "2 Cu at 2.37, 2 Cu at 2.59", "height_over_the_clean_slab's_outermost_atom_A": 1.17, "most_displaced_atom_of_the_slab": "Cu, by 0.28 Å", "adatom's_Bader_charge_e": -0.03, "adatom's_Hirshfeld_moment_muB": 2.23, "cell's_moment_muB": 2.49, "change_in_the_work_function_eV": -0.2, "adatom's_rough_share_of_the_motion_along_the_path": 0.84, "atoms_around_the_adatom_A": "Ru 0.00 0.00 0.00; Cu 0.00 -2.06 -1.17; Cu 0.00 2.06 -1.17; Cu 1.22 0.00 -2.28; Cu -1.23 0.00 -2.28; Cu 2.46 -1.76 -1.12; Cu -2.46 -1.76 -1.12; Cu 2.46 1.76 -1.11; Cu -2.46 1.76 -1.11; Cu 0.00 -1.80 -3.62; Cu 0.00 1.80 -3.62"}, "saddle of the hop in another direction": {"energy_over_the_lowest_site_eV": 1.907, "place": "a short bridge, on a row", "nearest_neighbours_A": "1 Cu at 2.38, 1 Cu at 2.39", "height_over_the_clean_slab's_outermost_atom_A": 1.92, "most_displaced_atom_of_the_slab": "Cu, by 0.10 Å", "adatom's_Bader_charge_e": 0.1, "adatom's_Hirshfeld_moment_muB": 2.84, "cell's_moment_muB": 3.02, "change_in_the_work_function_eV": -0.37, "adatom's_rough_share_of_the_motion_along_the_path": 0.96, "atoms_around_the_adatom_A": "Ru 0.00 0.00 0.00; Cu 1.35 0.00 -1.97; Cu -1.35 0.00 -1.97; Cu 0.00 1.76 -3.04; Cu 0.00 -1.77 -3.04; Cu 1.26 3.54 -1.90; Cu -1.26 3.54 -1.90; Cu 1.26 -3.55 -1.90; Cu -1.26 -3.55 -1.90; Cu 3.80 0.00 -1.92; Cu -3.80 0.00 -1.92"}, "saddle of the exchange": {"energy_over_the_lowest_site_eV": 0.409, "nearest_neighbours_A": "1 Cu at 2.41, 1 Cu at 2.43, 1 Cu at 2.46, 1 Cu at 2.58, 1 Cu at 2.61", "height_over_the_clean_slab's_outermost_atom_A": 0.96, "most_displaced_atom_of_the_slab": "Cu, by 0.94 Å, with its neighbours 1 Cu at 2.34, 1 Cu at 2.36, 1 Ru at 2.43, 1 Cu at 2.53, 1 Cu at 2.61, 1 Cu at 2.70 Å", "adatom's_Bader_charge_e": -0.08, "adatom's_Hirshfeld_moment_muB": 2.01, "cell's_moment_muB": 2.05, "change_in_the_work_function_eV": -0.06, "adatom's_rough_share_of_the_motion_along_the_path": 0.43, "atoms_around_the_adatom_A": "Ru 0.00 0.00 0.00; Cu 0.81 0.31 -2.25; Cu -0.51 -2.32 -0.51; Cu -0.51 2.22 -0.93; Cu 1.92 -1.47 -0.91; Cu -1.67 0.27 -1.99; Cu 1.98 1.98 -0.90; Cu -2.88 -1.54 -0.90; Cu -0.47 -1.52 -3.33; Cu -2.98 2.08 -0.93; Cu 3.31 0.26 -2.08; Cu -0.47 2.09 -3.40; Cu 0.83 -3.32 -2.17"}, "end of the exchange": {"nearest_neighbours_A": "1 Cu at 2.50, 1 Cu at 2.52, 1 Cu at 2.53, 2 Cu at 2.55, 3 Cu at 2.56", "height_over_the_clean_slab's_outermost_atom_A": 0.12, "most_displaced_atom_of_the_slab": "Cu, by 2.57 Å, with its neighbours 1 Cu at 2.38, 1 Cu at 2.41, 1 Cu at 2.44, 1 Cu at 2.49, 1 Ru at 2.50 Å", "place": "in the place of the atom that it pushed out", "adatom's_Bader_charge_e": -0.1, "adatom's_Hirshfeld_moment_muB": 1.6, "cell's_moment_muB": 1.85, "change_in_the_work_function_eV": -0.02, "atoms_around_the_adatom_A": "Ru 0.00 0.00 0.00; Cu -1.41 -1.79 1.03; Cu 1.28 -1.78 -1.26; Cu -1.25 1.80 -1.26; Cu 2.54 0.02 -0.11; Cu 1.28 1.81 -1.27; Cu 0.02 0.02 -2.56; Cu -2.56 0.05 -0.08; Cu -1.26 -1.78 -1.34; Cu -0.02 -3.54 -0.07; Cu 0.01 3.57 -0.11; Cu -2.52 0.02 -2.55; Cu 2.53 0.01 -2.55"}}, "clean_surface": {"work_function_eV": {"r²SCAN+rVV10": 4.44, "PBEsol": 4.48, "RPBE": 4.18}, "top_layer's_d_band_centre_from_the_Fermi_level_eV": {"r²SCAN+rVV10": {"Cu": -2.43}}}, "free_atom": {"moment_muB": {"r²SCAN+rVV10": 4.0, "PBEsol": 4.0, "RPBE": 4.0}}, "notes_on_the_results": {"doubts": ["The search met a structure in which the atom has gone beneath the surface, or displaced or reacted with its atoms, and which is 0.20 eV lower in r²SCAN+rVV10. So any barriers are those of a metastable adatom. In r²SCAN+rVV10 that structure is the exchange's end."]}, "run_times": ["r²SCAN+rVV10 relaxation of a bulk metal in the DFT code (1 atoms): 8 s on 8 vCPUs (AMD EPYC).", "r²SCAN+rVV10 relaxation of a clean slab (84 atoms): 425 s on 16 vCPUs (AMD EPYC).", "search for sites and paths on the learned potential PET-MAD-S v1.6.0 (85 atoms): 320 s on 8 vCPUs (AMD EPYC).", "r²SCAN+rVV10 single points that steer the search in the DFT code, 5 runs (85 atoms): 135 to 403 s each on 16 vCPUs (AMD EPYC).", "search for sites and paths on the learned potential PET-OMat-S v1.0.0, corrected to the DFT points so far, 3 runs (85 atoms): 99 to 141 s each on 8 vCPUs (AMD EPYC, Intel Xeon).", "r²SCAN+rVV10 points that settle a minimum, and its search for lower states, in the DFT code, 2 runs (85 atoms): 408 to 487 s each on 16 vCPUs (AMD EPYC).", "r²SCAN+rVV10 points that settle a saddle, and its search for lower states, in the DFT code, 3 runs (85 atoms): 697 to 1,101 s each on 16 vCPUs (AMD EPYC).", "r²SCAN+rVV10 single point of a clean slab, with the search for lower states, in the DFT code (84 atoms): 434 s on 16 vCPUs (AMD EPYC).", "r²SCAN+rVV10 states of a free atom in the DFT code (1 atoms): 40 s on 8 vCPUs (AMD EPYC).", "r²SCAN+rVV10 single points for the adatom's vibrations in the DFT code, 3 runs (85 atoms): 632 to 997 s each on 16 vCPUs (AMD EPYC).", "PBEsol relaxation of a bulk metal in the DFT code (1 atoms): 7 s on 8 vCPUs (AMD EPYC).", "PBEsol relaxation of a clean slab, 2 runs (84 atoms): 30 to 245 s each on 16 vCPUs (AMD EPYC).", "PBEsol single point of a clean slab, with the search for lower states, in the DFT code (84 atoms): 241 s on 16 vCPUs (AMD EPYC).", "PBEsol states of a free atom in the DFT code (1 atoms): 14 s on 8 vCPUs (AMD EPYC).", "PBEsol points that settle a minimum, and its search for lower states, in the DFT code (85 atoms): 224 s on 16 vCPUs (AMD EPYC).", "PBEsol points that settle a saddle, and its search for lower states, in the DFT code, 3 runs (85 atoms): 324 to 525 s each on 16 vCPUs (AMD EPYC).", "RPBE relaxation of a bulk metal in the DFT code (1 atoms): 6 s on 8 vCPUs (AMD EPYC).", "RPBE relaxation of a clean slab, 2 runs (84 atoms): 29 to 254 s each on 16 vCPUs (AMD EPYC).", "RPBE single point of a clean slab, with the search for lower states, in the DFT code (84 atoms): 245 s on 16 vCPUs (AMD EPYC).", "RPBE states of a free atom in the DFT code (1 atoms): 16 s on 8 vCPUs (AMD EPYC).", "RPBE points that settle a minimum, and its search for lower states, in the DFT code (85 atoms): 262 s on 16 vCPUs (AMD EPYC).", "RPBE points that settle a saddle, and its search for lower states, in the DFT code, 3 runs (85 atoms): 445 to 473 s each on 16 vCPUs (AMD EPYC)."]}